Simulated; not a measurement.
{"formula": "Ce3NiSi3", "space_group": "Imm2", "property": "orbital make-up of the electronic states", "method": {"name": "r²SCAN, with Löwdin's projections of the states", "program": "our DFT code", "known_error": "In our tests on 61 crystals, our DFT code and VASP agreed within 0.05 eV on a centre and 1 point on a share nine times in ten, but another choice of orbitals often changes a share by 10 to 60% of itself, and typically moves a centre by 0.1 eV, or by 0.3 for an early metal's d and 0.7 for a metal's p."}, "notes": ["Our DFT code projects the states on free atoms' orbitals, made orthogonal by Löwdin's method, and our own script averages over energy, so counts and shares are approximate.", "A shell's centre is the mean energy of the middle 80% of its filled states, over all its element's atoms, and its marks are the means around their 10% and 90% points. Its count includes its share of the bonds, so a formally empty shell has one too.", "Energies are from the Fermi level, and states are counted down to −12 eV, or −17 for Ce 5d and Si 3p. A shell may have gaps between its marks, so its centre is a mean and needn't be a level. Weight in a distant band can pull a mark far out, and the centre too.", "Densities of states are of both spins, and are converged to about 5%, except beside narrow peaks and in dips. Those at the Fermi level are averaged over about 0.1 eV, so beside a steep edge they take in its tail.", "The rest of the states lies in shells that aren't named, such as most elements' outer s, or in no orbital, as between the atoms. Most metals' empty p shells aren't projected on, so their neighbours' counts and shares take in part of that weight.", "The d shell of Ce is wide enough to take in part of the neighbours' states, so its weight in the filled states and at the Fermi level can be too high.", "These states are calculated without spin–orbit coupling, which would split Ce 4f.", "The remaining notes are on the crystal's structure and ground state.", "r²SCAN leaves the 4f electron of trivalent Ce at the Fermi level, which can make an insulator a metal. A partly filled 4f shell has several states in r²SCAN, and a calculation can end in one that is up to 0.1 eV per atom above the lowest.", "r²SCAN can give a metal moments that are too large, or that the real one lacks, and can choose the wrong order."], "caution": "The crystal's structure or ground state is in some doubt; see the notes after the results.", "structure": {"cell": {"a": 4.024, "b": 4.261, "c": 17.99}, "sites": [["Ce", "2a", 0, 0, 0], ["Ce", "2a", 0, 0, 0.3674], ["Ce", "2b", 0, 0.5, 0.6792], ["Ni", "2b", 0, 0.5, 0.1141], ["Si", "2a", 0, 0, 0.5489], ["Si", "2a", 0, 0, 0.818], ["Si", "2b", 0, 0.5, 0.2389]], "relaxed_in": "r²SCAN", "starting_structure": "a calculated one from the Alexandria database"}, "values": {"filled_shells": {"Ce 5d": {"electrons_per_atom": 2.3, "centre_eV": -2.1, "lower_mark_eV": -6.5, "upper_mark_eV": -0.4}, "Ce 4f": {"electrons_per_atom": 1.1, "centre_eV": -0.43, "lower_mark_eV": -1.8, "upper_mark_eV": -0.1}, "Ni 3d": {"electrons_per_atom": 8.8, "centre_eV": -2.14, "lower_mark_eV": -3.1, "upper_mark_eV": -0.9}, "Si 3p": {"electrons_per_atom": 2.8, "centre_eV": -2.58, "lower_mark_eV": -5.4, "upper_mark_eV": -0.7}}, "states_at_the_fermi_level_per_eV_per_atom": 1.09, "mean_states_per_eV_per_atom_in_ranges_from_the_fermi_level": {"−1.5 to 0 eV": 1.0, "−0.3 to 0 eV": 1.07, "0 to 0.3 eV": 1.2, "0 to 1.5 eV": 3.2}, "shares_at_the_fermi_level_percent": {"Ce 4f": 61, "Ce 5d": 23, "Si 3p": 7, "Ni 3d": 4, "the rest": 5}, "states_at_the_fermi_level_per_eV_per_atom_of_its_element": {"Ce 5d": 0.58, "Ce 4f": 1.55, "Ni 3d": 0.3, "Si 3p": 0.18}}, "ground_state": {"method": "r²SCAN", "program": "our DFT code", "energy_above_hull_meV_per_atom": 19, "magnetic_order": "ferromagnetic", "kind_of_order_is_decided_in_this_method": false}, "notes_on_the_results": {"notes": ["Within 1.5 eV of the Fermi level the density of states, per eV and atom and averaged over about 0.1 eV, is highest (5.43) at +1.20 eV. Within 1.5 eV of the Fermi level it is lowest (0.74) at −1.45 eV.", "The remaining notes are on the crystal's structure and ground state.", "Learned potentials relaxed some other structures of this formula and put them higher, and DFT didn't calculate them, so one may still be lower.", "The magnetic order is undecided, since the lowest states are too close to rank with confidence."]}, "run_times": {"this_property": ["Our DFT code, r²SCAN single point with density of states (7 atoms, 9×9×9 k-mesh, 17×17×17 k-mesh for the density of states, spin-polarised): 4.8 min on 16 vCPUs (Intel Xeon)."]}}